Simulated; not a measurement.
{"formula": "BaFe2Se3", "space_group": "Pm", "property": "phonon spectrum", "method": {"name": "harmonic phonons by finite displacements in r²SCAN+rVV10", "program": "The DFT code for the forces and phonopy 4.13 for the interpolation, with our own scripts for the force constants and sums", "known_error": "In our tests of r²SCAN on magnetic insulators, mostly with a U, the highest optical frequency at Γ, without any longitudinal shift, was typically 1% from the measured one and at worst 35% (17 crystals), and the entropy, which lacks the spins' part, up to 22% too low (4)."}, "notes": ["Those differ slightly, which adds to the error of any difference between the runs, and can by itself fail a check.", "The force constants are from frozen waves at 8 distinct wavevectors, on a superlattice that is at least 10 Å across.", "The LO–TO splitting is from Born charges and ε∞ found by perturbation theory with PBEsol+U, on the crystal as relaxed in PBEsol+U, with a U of 3.5 eV on Fe, so the longitudinal modes and the highest frequency are less sure than the rest.", "The optical frequencies at Γ are without the shift of the longitudinal modes.", "The sums over the modes are given whether or not the crystal survives to each temperature, and leave out anharmonicity, thermal expansion and the spins' part.", "An instability between the calculated wavevectors could be missed, as could a weak one to a uniform strain.", "The Debye temperature is that of a Debye spectrum with the same mean frequency, and can lie far from the usual one, which rests on the sound waves.", "The dispersion's lines are in the reciprocal axes of the conventional cell, and run from Γ up to the wave that doubles the primitive cell. A point with * is interpolated, which is least sure for the lowest branches, and can make a real mode imaginary. At ζ = 0 the longitudinal modes have their shift for that direction.", "Wavevectors q are in the reciprocal axes of the conventional cell.", "The remaining notes are on the crystal's structure and ground state.", "r²SCAN's large moments can open a gap in a chalcogenide or pnictide of Fe, Co or Ni that is really a metal, as FeSe is, though a real gap may also be over twice as wide.", "r²SCAN+rVV10 can choose the wrong magnetic order, or give one to a crystal that really has none."], "structure": {"cell": {"a": 7.526, "b": 5.403, "c": 7.591, "beta": 106.54}, "sites": [["Ba", "1a", 0, 0, 0], ["Ba", "1b", 0.3607, 0.5, 0.6459], ["Fe", "2c", 0.5244, 0.234, 0.2003], ["Fe", "2c", 0.8362, 0.2366, 0.457], ["Se", "1a", 0.102, 0, 0.4536], ["Se", "1a", 0.4504, 0, 0.9199], ["Se", "1a", 0.5674, 0, 0.4957], ["Se", "1b", 0.2673, 0.5, 0.1927], ["Se", "1b", 0.7815, 0.5, 0.1848], ["Se", "1b", 0.912, 0.5, 0.7267]], "relaxed_in": "r²SCAN+rVV10", "starting_structure": "a calculated one from the Materials Project"}, "values": {"has_imaginary_modes": false, "highest_frequency_cm-1": 302, "optical_frequencies_at_gamma_cm-1": [27, 42, 50, 65, 68, 71, 76, 78, 81, 92, 98, 107, 108, 110, 118, 124, 138, 155, 164, 173, 174, 198, 201, 202, 225, 230, 236, 244, 247, 271, 286, 296, 299], "highest_longitudinal_frequency_at_gamma_cm-1": 302, "frequencies_at_zone_boundary_cm-1": {"q = (0, 0, 1/2)": [19, 32, 38, 41, 46, 49, 56, 66, 67, 75, 78, 85, 90, 96, 110, 111, 117, 120, 130, 142, 147, 163, 174, 174, 196, 199, 203, 225, 230, 244, 247, 247, 271, 287, 296, 302], "q = (1/2, 0, 0)": [21, 38, 41, 45, 46, 53, 60, 68, 68, 76, 80, 88, 96, 99, 109, 113, 113, 118, 130, 136, 149, 162, 170, 173, 194, 199, 202, 226, 229, 245, 246, 247, 273, 286, 295, 301], "q = (1/2, 0, 1/2)": [22, 32, 37, 46, 51, 63, 64, 67, 72, 73, 76, 82, 93, 106, 109, 115, 121, 123, 125, 140, 147, 162, 167, 174, 190, 199, 202, 226, 229, 240, 245, 247, 278, 286, 293, 302], "q = (0, 1/2, 1/2)": [32, 35, 36, 41, 50, 54, 60, 64, 75, 76, 84, 87, 92, 97, 104, 112, 113, 121, 126, 131, 139, 146, 162, 188, 202, 208, 227, 228, 229, 240, 243, 258, 273, 274, 283, 290], "q = (1/2, 1/2, 0)": [34, 35, 50, 54, 56, 57, 61, 64, 78, 79, 82, 88, 94, 99, 102, 111, 113, 117, 128, 131, 136, 145, 163, 188, 199, 207, 226, 228, 230, 240, 242, 257, 272, 275, 283, 292], "q = (1/2, 1/2, 1/2)": [34, 36, 41, 43, 54, 57, 65, 67, 75, 81, 88, 91, 99, 102, 106, 110, 113, 114, 129, 135, 135, 142, 163, 185, 198, 206, 227, 227, 229, 240, 243, 254, 272, 279, 281, 294], "q = (0, 1/2, 0)": [35, 37, 48, 52, 55, 58, 62, 63, 71, 72, 72, 78, 94, 96, 106, 109, 111, 121, 123, 127, 138, 147, 166, 192, 202, 208, 227, 228, 232, 241, 246, 254, 274, 275, 282, 291]}, "dispersion_cm-1": {"(ζ, 0, 0)": {"ζ = 0": [0, 0, 0, 27, 47, 64, 65, 68, 71, 78, 79, 81, 92, 98, 107, 109, 110, 118, 124, 138, 155, 164, 174, 177, 198, 201, 202, 225, 230, 244, 245, 247, 273, 286, 297, 300], "ζ = 1/4*": [14, 24, 29, 36, 49, 61, 63, 67, 71, 75, 78, 85, 94, 99, 107, 111, 112, 118, 127, 137, 152, 163, 174, 174, 197, 199, 202, 226, 229, 244, 246, 247, 273, 286, 296, 301], "ζ = 1/2": [21, 38, 41, 45, 46, 53, 60, 68, 68, 76, 80, 88, 96, 99, 109, 113, 113, 118, 130, 136, 149, 162, 170, 173, 194, 199, 202, 226, 229, 245, 246, 247, 273, 286, 295, 301]}, "(0, ζ, 0)": {"ζ = 0": [0, 0, 0, 27, 42, 50, 65, 68, 71, 76, 80, 84, 92, 99, 107, 108, 111, 118, 124, 138, 155, 164, 173, 174, 199, 201, 220, 226, 230, 236, 244, 248, 271, 286, 296, 299], "ζ = 1/4*": [29, 33, 34, 39, 47, 56, 63, 64, 70, 73, 80, 82, 86, 95, 105, 109, 112, 120, 125, 134, 144, 159, 167, 190, 197, 204, 223, 227, 233, 237, 246, 248, 273, 281, 290, 295], "ζ = 1/2": [35, 37, 48, 52, 55, 58, 62, 63, 71, 72, 72, 78, 94, 96, 106, 109, 111, 121, 123, 127, 138, 147, 166, 192, 202, 208, 227, 228, 232, 241, 246, 254, 274, 275, 282, 291]}, "(0, 0, ζ)": {"ζ = 0": [0, 0, 0, 27, 42, 50, 65, 68, 73, 78, 81, 85, 92, 98, 108, 110, 117, 118, 124, 138, 155, 164, 174, 176, 198, 201, 202, 225, 230, 244, 245, 247, 272, 287, 297, 300], "ζ = 1/4*": [15, 23, 34, 36, 40, 48, 62, 63, 69, 71, 85, 88, 91, 97, 109, 110, 116, 119, 127, 138, 152, 164, 174, 175, 198, 199, 203, 225, 230, 244, 246, 247, 271, 287, 296, 301], "ζ = 1/2": [19, 32, 38, 41, 46, 49, 56, 66, 67, 75, 78, 85, 90, 96, 110, 111, 117, 120, 130, 142, 147, 163, 174, 174, 196, 199, 203, 225, 230, 244, 247, 247, 271, 287, 296, 302]}}, "density_of_states": {"bin_width_cm-1": 20, "percent_of_modes": [0, 7, 10, 12, 10, 9, 9, 3, 4, 5, 4, 9, 7, 4, 6, 1]}, "mean_frequency_cm-1": 144, "mean_frequency_by_element_cm-1": {"Ba": 63, "Fe": 197, "Se": 136}, "debye_temperature_of_the_mean_frequency_K": 277, "widest_gap_cm-1": 12, "branch_groups": [{"branches": 32, "range_cm-1": [0, 258], "kinetic_energy_percent": {"Se": 52, "Fe": 29, "Ba": 19}}, {"branches": 4, "range_cm-1": [270, 302], "kinetic_energy_percent": {"Fe": 68, "Se": 32}}], "zero_point_energy_meV_per_atom": 26.8, "vibrational_free_energy_meV_per_atom": {"50 K": 26, "100 K": 19, "200 K": -5, "298 K": -41, "600 K": -194, "1000 K": -457}, "vibrational_entropy_J_per_K_mol_atoms": {"50 K": 6.8, "100 K": 16.3, "200 K": 30.3, "298 K": 39.5, "600 K": 56.5, "1000 K": 69.1}, "isochoric_heat_capacity_J_per_K_mol_atoms": {"50 K": 10.1, "100 K": 17.3, "200 K": 22.3, "298 K": 23.7, "600 K": 24.6, "1000 K": 24.8}, "isochoric_specific_heat_at_298_K_J_per_g_K": 0.293, "mean_on_site_force_constant_N_per_m": {"Ba": 38, "Fe": 147, "Se": 110}, "rms_displacement_along_one_axis_at_298_K_Å": {"Ba": 0.147, "Fe": 0.108, "Se": 0.131}, "rms_displacement_along_one_axis_at_0_K_Å": {"Ba": 0.048, "Fe": 0.046, "Se": 0.048}, "rms_displacement_by_axis_at_298_K_Å": {"Ba": {"a": 0.177, "b": 0.118, "c": 0.146}, "Fe": {"a": 0.114, "b": 0.095, "c": 0.115}, "Se": {"a": 0.154, "b": 0.108, "c": 0.129}}}, "measured": ["Measured on BaFe2Se3 (Pnma): Debye temperature 183 K (polycrystal, calorimetric, T^3 term of a T^3 + T^5 fit to low-temperature heat capacity).", "Measured on BaFe2Se3 (Pnma): Debye temperature 435 K (powder, from Debye-model fit to temperature dependence of 57Fe centre shift, Mössbauer centre shift).", "Measured on BaFe2Se3 (Pnma): highest zone-centre phonon 296.5 cm⁻¹ (single crystal, 20 K, polarised Raman scattering).", "Measured on BaFe2Se3 (Pnma): highest zone-centre phonon 290 cm⁻¹ (single crystal, 300 K, polarised Raman scattering)."], "ground_state": {"method": "r²SCAN+rVV10", "program": "dft", "energy_above_hull_meV_per_atom": 0, "magnetic_order": "antiferromagnetic"}, "notes_on_the_results": {"notes": ["The zone's boundary is listed only where a wave doubles the cell. The softest mode there has 67% of its kinetic energy on Se, 21% on Fe and 12% on Ba, and moves the atoms mostly along a. Se moves furthest.", "The forces are those of its calculated antiferromagnetic order at 0 K.", "The remaining notes are on the crystal's structure and ground state.", "The crystal's relaxation began in space group Cmcm with 12 atoms in the primitive cell, and didn't keep that symmetry."]}, "run_times": {"this_property": ["r²SCAN+rVV10 single point, 183 runs (spin-polarised): from 48 s (24 atoms, 96 k-points) to 4.5 min (48 atoms, 48 k-points) on 16 vCPUs (AMD EPYC), summing to 6.9 h.", "PBEsol+U single point (24 atoms, 24 k-points, spin-polarised): 39 s on 4 vCPUs (AMD EPYC).", "PBEsol+U relaxation (24 atoms, 32 k-points, spin-polarised, 12 steps): 13 min on 16 vCPUs (AMD EPYC).", "PBEsol+U single point (24 atoms, 64 k-points, spin-polarised): 68 s on 16 vCPUs (AMD EPYC).", "PBEsol+U single point with band energies, 2 runs (24 atoms, 64 k-points, spin-polarised): 2.3 min (bands at 33 k-points) and 4.6 min (bands at 88 k-points) on 16 vCPUs (AMD EPYC).", "PBEsol+U DFPT permittivity and Born charges with their ground state (24 atoms, 36 k-points, 288-point k-mesh for the field's response in a reduced basis, spin-polarised): 44 min on 32 vCPUs (Intel Xeon).", "phonopy, phonon spectrum and thermal properties from given force constants (12 atoms): 6 s on 4 vCPUs (Intel Xeon).", "phonopy, phonon density of states from given force constants (12 atoms): 2 s on 4 vCPUs (Intel Xeon).", "phonopy, phonon dispersion from given force constants (12 atoms): 1 s on 4 vCPUs (Intel Xeon).", "Together these used 140 vCPU-hours."]}}